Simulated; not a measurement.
{"formula": "MgZr3Zn2", "space_group": "P4/mmm", "property": "Bader charges", "method": {"name": "r²SCAN, with Bader's analysis of the density", "program": "our DFT code", "known_error": "In our tests on over 100 crystals, our DFT code's and VASP's mean charges of an element differed by 0.01 e in the median, and by about 0.3 e at most, in perchlorates, where our DFT code's match a calculation with all the electrons."}, "notes": ["Sites are numbered by element in the order of the structure's list, and are given only where an element's atoms differ by 0.05 e or more.", "A Bader charge is not an oxidation state: in a salt it's usually smaller, and in an alloy it also counts how the atoms share the space.", "Our own script averages the atoms' charges, and gives any maximum of the density on a bond between two like atoms of a non-metal or metalloid to those atoms.", "Electrons between the atoms, as in an electride, count as an atom's unless the density has a maximum there."], "caution": "Some of these results are doubtful; see the notes after them.", "structure": {"cell": {"a": 3.375, "c": 10.265}, "sites": [["Mg", "1a", 0, 0, 0], ["Zr", "1d", 0.5, 0.5, 0.5], ["Zr", "2h", 0.5, 0.5, 0.1821], ["Zn", "2g", 0, 0, 0.339]], "relaxed_in": "r²SCAN", "starting_structure": "a calculated one from the Alexandria database"}, "values": {"mean_charges_e": {"Mg": null, "Zr": 0.49, "Zn": -1.23}, "charges_of_unlike_sites_e": {"Zr1": 1.05, "Zr2": 0.21}, "mean_basin_volumes_Å3": {"Mg": 7.0, "Zr": 21.6, "Zn": 21.1}, "electrons_outside_the_atoms_per_formula_unit": null}, "ground_state": {"method": "r²SCAN", "program": "our DFT code", "energy_above_hull_meV_per_atom": 47, "magnetic_order": "none"}, "notes_on_the_results": {"notes": ["The density has maxima away from the nuclei, whose 0.38 electrons per formula unit belong to no atom.", "Some are so faint that a small change of the density could remove them. Mg has +1.36 e with them and about +0.98 without, so its charge is not settled.", "The basins leave out 2% of the cell, where the density is under 0.001 electrons per bohr³ or belongs to no atom."]}, "run_times": {"this_property": ["Our DFT code, r²SCAN single point with Bader charges (6 atoms, 726 k-points): 22 s on 4 vCPUs (Intel Xeon)."]}}